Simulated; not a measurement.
{"series": "Exchange of hydroxide, oxide or water for HF, to give Mo(V) with n × fluoride, at a net charge of −1", "what_changes": "the number of ligands, n", "about": "These values are gathered from the members' own records, and the series may have further members that aren't given here. A pair of members is compared in the methods that have both. The methods disagree on it if two put it in opposite orders, each by more than any stated margin, and it's otherwise too close to tell if one is within that margin. Signs are counted likewise. A percentage is null where the mean size is within the margin. Agreement between methods doesn't show that they're right.", "quantities": [{"quantity": "log₁₀ K of exchange, with 12 outer waters", "methods_and_checks": ["Single points in def2-TZVPD and SMD water, with any CCSD(T) in a local approximation (DLPNO) and near its basis limit, on B3LYP-D4's structures and vibrations of the lowest forms that a learned potential proposed, at 25 °C. Any CCSD(T) has ωB97M-V's outer waters. All methods share their arrangements, which scatter by about 6 kJ/mol a solute, so small differences between members may be chance. We found too few measured constants of this sort to check it. As a rough guide, this is the check of our binding constants. Against 553 binding constants that were measured, or follow from measured constants, ωB97M-V's values with 12 outer waters were 2.5 powers of ten off on average (50% of their mean size), with a mean error of +1.8."], "members": [{"member": "n = 1", "note": "[MoO(OH)₄]⁻ + HF ⇌ [MoOF(OH)₃(H₂O)]⁻.", "ωB97M-V": 4.5, "PBE0-D3(BJ)": 1.4, "r²SCAN-D4": 2.0}, {"member": "n = 2", "note": "[MoOF(OH)₃(H₂O)]⁻ + HF ⇌ [MoOF₂(OH)₂]⁻ + 2 H₂O.", "ωB97M-V": 3.3, "PBE0-D3(BJ)": 4.7, "r²SCAN-D4": 2.3}, {"member": "n = 3", "note": "[MoOF₂(OH)₂]⁻ + HF ⇌ [MoOF₃(OH)(H₂O)]⁻.", "ωB97M-V": 5.0, "PBE0-D3(BJ)": 1.7, "r²SCAN-D4": 3.1}, {"member": "n = 4", "note": "[MoOF₃(OH)(H₂O)]⁻ + HF ⇌ [MoOF₄(H₂O)]⁻ + H₂O.", "ωB97M-V": 5.2, "PBE0-D3(BJ)": 4.2, "r²SCAN-D4": 3.6}], "agreement": {"margin": 0.5, "all methods": {"on_each_member's_sign": {"agree": 4, "disagree": 0}, "on_each_pair's_order": {"agree": 1, "disagree": 2, "too_close_to_tell": 3}}, "PBE0-D3(BJ) against ωB97M-V": {"on_each_member's_sign": {"agree": 4, "disagree": 0}, "on_each_pair's_order": {"agree": 1, "disagree": 2, "too_close_to_tell": 3}, "mean_difference": -1.5, "mean_absolute_difference_as_percent_of_the_mean_size": 48.9, "mean_absolute_difference_in_changes_between_members_as_percent_of_their_mean_size": 261.3}, "r²SCAN-D4 against ωB97M-V": {"on_each_member's_sign": {"agree": 4, "disagree": 0}, "on_each_pair's_order": {"agree": 3, "disagree": 0, "too_close_to_tell": 3}, "mean_difference": -1.75, "mean_absolute_difference_as_percent_of_the_mean_size": 38.9, "mean_absolute_difference_in_changes_between_members_as_percent_of_their_mean_size": 77.4}}}, {"quantity": "log₁₀ K of exchange, with no outer waters", "methods_and_checks": ["Single points in def2-TZVPD and SMD water, with any CCSD(T) in a local approximation (DLPNO) and near its basis limit, on B3LYP-D4's structures and vibrations of the lowest forms that a learned potential proposed, at 25 °C. Each species' form was chosen by ωB97M-V, allowing for outer waters, and so needn't be its lowest without them, or in another method. We found too few measured constants of this sort to check it. As a rough guide, this is the check of our binding constants. Against 553 binding constants that were measured, or follow from measured constants, ωB97M-V's values with no outer waters were 9.3 powers of ten off on average (185% of their mean size), with a mean error of +9.3."], "members": [{"member": "n = 1", "note": "[MoO(OH)₄]⁻ + HF ⇌ [MoOF(OH)₃(H₂O)]⁻.", "ωB97M-V": 5.7, "PBE0-D3(BJ)": 4.4, "r²SCAN-D4": 5.8, "LC-ωPBE-D3(BJ)": 5.4}, {"member": "n = 2", "note": "[MoOF(OH)₃(H₂O)]⁻ + HF ⇌ [MoOF₂(OH)₂]⁻ + 2 H₂O.", "ωB97M-V": 9.9, "PBE0-D3(BJ)": 10.4, "r²SCAN-D4": 10.0, "LC-ωPBE-D3(BJ)": 10.9}, {"member": "n = 3", "note": "[MoOF₂(OH)₂]⁻ + HF ⇌ [MoOF₃(OH)(H₂O)]⁻.", "ωB97M-V": 6.2, "PBE0-D3(BJ)": 4.7, "r²SCAN-D4": 6.3, "LC-ωPBE-D3(BJ)": 5.9}, {"member": "n = 4", "note": "[MoOF₃(OH)(H₂O)]⁻ + HF ⇌ [MoOF₄(H₂O)]⁻ + H₂O.", "ωB97M-V": 6.8, "PBE0-D3(BJ)": 6.3, "r²SCAN-D4": 6.8, "LC-ωPBE-D3(BJ)": 7.2}, {"member": "n = 5", "note": "[MoOF₄(H₂O)]⁻ + HF ⇌ [MoF₅(OH)]⁻ + H₂O.", "ωB97M-V": -9.6, "PBE0-D3(BJ)": -8.7, "r²SCAN-D4": -6.6, "LC-ωPBE-D3(BJ)": -8.8}, {"member": "n = 6", "note": "[MoF₅(OH)]⁻ + HF ⇌ [MoF₆]⁻ + H₂O.", "ωB97M-V": 3.3, "PBE0-D3(BJ)": 3.4, "r²SCAN-D4": 4.8, "LC-ωPBE-D3(BJ)": 3.8}], "agreement": {"margin": 0.5, "all methods": {"on_each_member's_sign": {"agree": 6, "disagree": 0}, "on_each_pair's_order": {"agree": 13, "disagree": 0, "too_close_to_tell": 2}}, "PBE0-D3(BJ) against ωB97M-V": {"on_each_member's_sign": {"agree": 6, "disagree": 0}, "on_each_pair's_order": {"agree": 14, "disagree": 0, "too_close_to_tell": 1}, "mean_difference": -0.3, "mean_absolute_difference_as_percent_of_the_mean_size": 11.6, "mean_absolute_difference_in_changes_between_members_as_percent_of_their_mean_size": 16.6}, "r²SCAN-D4 against ωB97M-V": {"on_each_member's_sign": {"agree": 6, "disagree": 0}, "on_each_pair's_order": {"agree": 13, "disagree": 0, "too_close_to_tell": 2}, "mean_difference": 0.8, "mean_absolute_difference_as_percent_of_the_mean_size": 11.6, "mean_absolute_difference_in_changes_between_members_as_percent_of_their_mean_size": 17.7}, "LC-ωPBE-D3(BJ) against ωB97M-V": {"on_each_member's_sign": {"agree": 6, "disagree": 0}, "on_each_pair's_order": {"agree": 14, "disagree": 0, "too_close_to_tell": 1}, "mean_difference": 0.35, "mean_absolute_difference_as_percent_of_the_mean_size": 8.0, "mean_absolute_difference_in_changes_between_members_as_percent_of_their_mean_size": 9.1}}}, {"quantity": "the product's shortest bond from the centre to that ligand, in Å", "methods_and_checks": ["B3LYP-D4 in C-PCM water, with no outer waters. Each species' form was chosen by ωB97M-V, allowing for outer waters, and so needn't be its lowest without them, or in another method."], "members": [{"member": "n = 1", "note": "In [MoOF(OH)₃(H₂O)]⁻.", "B3LYP-D4": 1.983}, {"member": "n = 2", "note": "In [MoOF₂(OH)₂]⁻.", "B3LYP-D4": 1.958}, {"member": "n = 3", "note": "In [MoOF₃(OH)(H₂O)]⁻.", "B3LYP-D4": 1.957}, {"member": "n = 4", "note": "In [MoOF₄(H₂O)]⁻.", "B3LYP-D4": 1.949}, {"member": "n = 5", "note": "In [MoF₅(OH)]⁻.", "B3LYP-D4": 1.904}, {"member": "n = 6", "note": "In [MoF₆]⁻.", "B3LYP-D4": 1.885}]}]}